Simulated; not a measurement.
{"formula": "Mg2Ti3O8", "space_group": "P6_3mc", "property": "point defect", "of": {"defect": "Mn on Mg's site", "site": ["Mg", "2b", "1/3", "2/3", 0.3931]}, "method": {"name": "HSE06 supercell at one k-point, with the atoms held where r²SCAN left them after a search in PBEsol, and corrected for its size", "program": "VASP 6.6.1, with our DFT code for the band gap and the permittivities, and pydefect 0.10.1 for the correction", "known_error": "Twelve levels of V to Ni in five semiconductors, none an oxide or halide, lay 0.2 eV too near the valence band on average and up to 0.75."}, "notes": ["Only the nearest neighbours are listed, so longer bonds may be left out.", "In such a compound of Ti, HSE06's gap may be too wide as well as too narrow, and the levels' depths err with it.", "The remaining notes are on the crystal's structure and ground state.", "In a wide-gap oxide of Ti, V, Nb, Ta, Mo or W, the gap in r²SCAN is typically 0 to 15% below the measured edge of absorption, by our tests."], "caution": "Some of these results are doubtful; see the notes after them.", "values": {"host_band_gap_eV": 4.39, "stable_charges": null, "transition_levels": [{"charges": "+4/+2", "above_valence_band_eV": null, "below_conduction_band_eV": null}, {"charges": "+2/+1", "above_valence_band_eV": null, "below_conduction_band_eV": null}, {"charges": "+1/0", "above_valence_band_eV": null, "below_conduction_band_eV": null}]}, "structure": {"cell": {"a": 5.915, "c": 9.341}, "sites": [["Mg", "2b", "1/3", "2/3", 0], ["Mg", "2b", "1/3", "2/3", 0.3931], ["Ti", "6c", 0.1628, 0.8372, 0.6726], ["O", "2a", 0, 0, 0.0649], ["O", "2b", "1/3", "2/3", 0.7856], ["O", "6c", 0.1634, 0.8366, 0.2713], ["O", "6c", 0.4811, 0.5189, 0.5503]], "relaxed_in": "r²SCAN", "starting_structure": "a calculated one from the Materials Project"}, "ground_state": {"method": "r²SCAN", "program": "our DFT code", "energy_above_hull_meV_per_atom": 48, "magnetic_order": "none"}, "notes_on_the_results": {"notes": ["Charges from +5 to −1 were calculated, in a supercell of 78 atoms whose images lie 10.2 Å apart. There, at one mean-value k-point, away from Γ, VASP relaxed 38 defect structures with PBEsol, and then, with r²SCAN, the best at each charge that the defect held. A relaxation stops, often at its first step in the second functional, once it is predicted to gain under 4 meV more in the first or 8 meV in the second, and that gain is counted. One that runs out of steps may have up to 50 meV left. The size correction (after Kumagai and Oba) uses a static permittivity of 8 to 83 by axis. Of two sites it is on the one that is lowest at a charge of +3, by 0.43 eV in PBEsol. Its other charges were started only there, and on another site its levels may differ.", "VASP then ran HSE06 on seven of the defect's structures and on the perfect cell, with the atoms held. Those are the states that were stable in r²SCAN or might become so, with any other spin that lay lowest in PBEsol but that neither of the two could hold, and the hybrid hasn't tested any other charge. The valence-band top is the perfect cell's highest level, moved by r²SCAN's step from its k-point to the true top, and the gap of 4.4 eV is HSE06's by our DFT code.", "As the Fermi level rises through the gap, the defect's charge seems to go from +4 to +2, then +1, then 0. (+4/+2) isn't settled, and came out 1.20 eV above the valence-band top and 3.19 eV below the conduction-band bottom. It takes more than one electron at once (negative U), and there the charge +3 lies 0.36 eV higher. (+2/+1) isn't settled, and came out 2.38 eV above the valence-band top and 2.01 eV below the conduction-band bottom. (+1/0) isn't settled, and came out 2.99 eV above the valence-band top and 1.40 eV below the conduction-band bottom. No negative state was found to be stable in the gap.", "Counting from the valence-band top, the study from r²SCAN's energies, in the same gap, has (+5/+4) at 1.01 eV; (+4/+2) at 1.22 eV; (+2/+1) at 2.92 eV; (+1/0) at 3.12 eV.", "At a charge of +2, with three unpaired electrons and 94% of the atoms' spin on one Mn, it has 6 O at 1.91 to 1.95 Å, where Mg had 6 O at 2.08 to 2.11 Å. At a charge of +4, with one unpaired electron and 60% of the atoms' spin on one Mn, it has 6 O at 1.88 to 1.91 Å, where Mg had 6 O at 2.08 to 2.11 Å. At a charge of +1, with four unpaired electrons and 94% of the atoms' spin on one Mn, it has 6 O at 1.95 to 2.16 Å, where Mg had 6 O at 2.08 to 2.11 Å. At a charge of 0, with five unpaired electrons and 93% of the atoms' spin on one Mn, it has 6 O at 2.07 to 2.14 Å, where Mg had 6 O at 2.08 to 2.11 Å.", "In HSE06 some of the charge is in a band at a charge of −1, so that state is left out.", "At a charge of +3, HSE06 leaves a force of 2.1 eV/Å, net of any in the perfect cell, on an atom of a localised state that misses being stable by 0.36 eV, so that state might gain up to some tenths of an eV by relaxing.", "Where Mn has a partly filled d or f shell, its levels are less sure, since its structures and spins come from semilocal functionals, and a hybrid too can misplace such a shell. At a charge of +4 the host's own atoms have taken moments in the hybrid, which the runs without spin lack. That can make it far too stable, so these levels and energies can't be trusted.", "These further numbers aren't settled. A state at a charge of −1 isn't counted, since some of the charge is in a band. If it is counted, then by HSE06's own states, at +5, +4, +3, +2, +1, 0 and −1, (0/−1) lies 0.11 eV below the conduction-band bottom. The energy of so spread an electron depends on the cell. At its one k-point, the perfect crystal's lowest empty level lies 0.00 eV above the conduction-band bottom, and the electron gains up to 0.15 eV by exchange with itself.", "The remaining notes are on the crystal's structure and ground state.", "Learned potentials relaxed some other structures of this formula and put them higher, and DFT didn't calculate them, so one may still be lower."]}, "run_times": {"this_property": ["Our DFT code, r²SCAN single point (26 atoms, 48 k-points): 7 s on 4 vCPUs (Intel Xeon 6975P-C).", "Our DFT code, HSE06 single point with band energies (26 atoms, 32 k-points, bands at 1 k-point): 62 s on 16 vCPUs (AMD EPYC).", "Our DFT code, r²SCAN single point with band energies (26 atoms, 75 k-points, bands at 4 k-points): 15 s on 4 vCPUs (Intel Xeon 6975P-C).", "Our DFT code, r²SCAN DFPT Γ-point phonons, permittivity and Born charges with their ground state (26 atoms, 48 k-points, further k-points of its own for the field's response): 72 s on 16 vCPUs (AMD EPYC).", "pydefect, finite-size charge corrections, 47 runs: 2 to 5 s each on 4 vCPUs, summing to 1.9 min.", "Its runs, timed or not, include those on the perfect crystal, and the semilocal search for the defect's structures."]}}